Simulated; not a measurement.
{"material": "amorphous Be₀.₆La₀.₄O₁.₀₃N₀.₁₁ on GaN", "family": "amorphous insulators on GaN and silicon carbide", "design": {"channel": "GaN", "host": "Be", "guest": "La", "share": 0.4, "nitrogen": 0.1}, "what": "one periodic stack of amorphous Be₀.₆La₀.₄O₁.₀₃N₀.₁₁ and GaN(0001), with two interfaces", "formula": "Be35Ga120La23H18N127O68", "method": "Quenched from the melt with the learned potential PET-MAD, and partly relaxed in r²SCAN with the channel's inner planes held. The barriers use this stack's line-up, HSE06 edges for the channel, and dielectric-dependent PBE0 edges for the vibrating glass. The channel is two mirrored halves, whose backs are capped with hydrogen and face each other across a gap.", "check_against_measurements": {"summary": "Barriers for holes were compared with 18 photoemission values from three groups, mostly of simple oxides on GaN. A change of insulator within one group's values was 0.63 eV off, against 1.03 eV for predicting no change, but among the metal oxides alone it was hardly better than predicting no change. Barriers for electrons failed the same check (1.6 eV off, no better than no change), and oxynitrides, the interface's own dipole and the other properties are unchecked.", "properties": {"barrier for holes": {"bar": "missed, with an error in a change of 0.63 eV, where 0.5 was allowed and predicting no change gives 1.03", "least_change_taken_as_resolved": "0.65 eV"}}, "failed": {"barrier for electrons": "an error in a change of 1.63 eV, against a bar of 0.50 and 1.60 for predicting no change"}}, "known_limit": "Against 12 measured cases on GaN and SiC, ten of this method's conduction edges were within about 0.8 eV, as often high as low. MgO's was about 3 eV too low, and that of an oxide of Al and Ti 1.5 eV too high. So a change in the barrier for electrons between insulators was no better than predicting none.", "caveats": ["By our own rule, a cell is partly crystallised if its cations' strongest Bragg peak is over half a perfect crystal's. Glassy ones have 0.15 to 0.4 of it, and some lie between.", "The hybrid's gaps of these glasses can miss those of real films by about 2 eV either way. Silica's is 9.9 eV against a measured 8.9 (Afanas'ev and Stesmans, 2000), and MgO's barriers on GaN are 2.3 eV for holes and 0.1 for electrons, against a measured 1.2 and 2.8 (Supardan and colleagues, 2019)."], "quench_ps": 14.4, "partly_crystallised": false, "strongest_bragg_peak_of_the_cations": 0.129, "barriers_ev": {"electrons": 1.612, "holes": 0.38}, "r2scan_gap_at_one_k_point_ev": 1.507, "largest_force_left_ev_angstrom": 0.151, "structure_from_learned_potential": {"lattice_angstrom": [[9.567, 5.524, 0.0], [-9.567, 5.524, 0.0], [0.0, 0.0, 46.484]], "sites_fractional": [["Ga", 0.0019, 0.4961, 0.6009], ["Ga", 0.1675, 0.8307, 0.6018], ["Ga", 0.0092, 0.0006, 0.6042], ["Ga", 0.169, 0.3317, 0.6017], ["Ga", 0.3365, 0.6643, 0.5993], ["Ga", 0.336, 0.1639, 0.6054], ["Ga", 0.5025, 0.5021, 0.6015], ["Ga", 0.6662, 0.8336, 0.6024], ["Ga", 0.4998, 0.9975, 0.604], ["Ga", 0.6725, 0.3378, 0.6057], ["Ga", 0.8298, 0.67, 0.6026], ["Ga", 0.8292, 0.1666, 0.6112], ["N", 0.168, 0.6643, 0.5878], ["N", 0.3347, 0.9992, 0.59], ["N", 0.1727, 0.1655, 0.5897], ["N", 0.3355, 0.4976, 0.5874], ["N", 0.5014, 0.8354, 0.5889], ["N", 0.5023, 0.3321, 0.5915], ["N", 0.6659, 0.668, 0.5878], ["N", 0.8385, 0.0041, 0.5928], ["N", 0.6678, 0.1677, 0.5918], ["N", 0.8357, 0.5033, 0.5902], ["N", 0.0007, 0.8315, 0.5895], ["N", 0.9955, 0.3241, 0.5909], ["Ga", 0.1665, 0.6665, 0.5466], ["Ga", 0.3341, 0.0004, 0.5479], ["Ga", 0.1678, 0.166, 0.5478], ["Ga", 0.3336, 0.4994, 0.5464], ["Ga", 0.5007, 0.8344, 0.5471], ["Ga", 0.5003, 0.3325, 0.5484], ["Ga", 0.6666, 0.6671, 0.5467], ["Ga", 0.8348, 0.0022, 0.5493], ["Ga", 0.668, 0.1672, 0.5492], ["Ga", 0.833, 0.5003, 0.5478], ["Ga", 0.9998, 0.8332, 0.5475], ["Ga", 0.9982, 0.3304, 0.5483], ["N", 0.0, 0.5, 0.534], ["N", 0.1667, 0.8333, 0.534], ["N", 0.0, 0.0, 0.534], ["N", 0.1667, 0.3333, 0.534], ["N", 0.3333, 0.6667, 0.534], ["N", 0.3333, 0.1667, 0.534], ["N", 0.5, 0.5, 0.534], ["N", 0.6667, 0.8333, 0.534], ["N", 0.5, 0.0, 0.534], ["N", 0.6667, 0.3333, 0.534], ["N", 0.8333, 0.6667, 0.534], ["N", 0.8333, 0.1667, 0.534], ["Ga", 0.0, 0.5, 0.4919], ["Ga", 0.1667, 0.8333, 0.4919], ["Ga", 0.0, 0.0, 0.4919], ["Ga", 0.1667, 0.3333, 0.4919], ["Ga", 0.3333, 0.6667, 0.4919], ["Ga", 0.3333, 0.1667, 0.4919], ["Ga", 0.5, 0.5, 0.4919], ["Ga", 0.6667, 0.8333, 0.4919], ["Ga", 0.5, 0.0, 0.4919], ["Ga", 0.6667, 0.3333, 0.4919], ["Ga", 0.8333, 0.6667, 0.4919], ["Ga", 0.8333, 0.1667, 0.4919], ["N", 0.1667, 0.6667, 0.4781], ["N", 0.3333, 1.0, 0.4781], ["N", 0.1667, 0.1667, 0.4781], ["N", 0.3333, 0.5, 0.4781], ["N", 0.5, 0.8333, 0.4781], ["N", 0.5, 0.3333, 0.4781], ["N", 0.6667, 0.6667, 0.4781], ["N", 0.8333, 1.0, 0.4781], ["N", 0.6667, 0.1667, 0.4781], ["N", 0.8333, 0.5, 0.4781], ["N", 0.0, 0.8333, 0.4781], ["N", 1.0, 0.3333, 0.4781], ["Ga", 0.1667, 0.6667, 0.436], ["Ga", 0.3333, 1.0, 0.436], ["Ga", 0.1667, 0.1667, 0.436], ["Ga", 0.3333, 0.5, 0.436], ["Ga", 0.5, 0.8333, 0.436], ["Ga", 0.5, 0.3333, 0.436], ["Ga", 0.6667, 0.6667, 0.436], ["Ga", 0.8333, 1.0, 0.436], ["Ga", 0.6667, 0.1667, 0.436], ["Ga", 0.8333, 0.5, 0.436], ["Ga", 0.0, 0.8333, 0.436], ["Ga", 1.0, 0.3333, 0.436], ["N", 0.0, 0.5, 0.4222], ["N", 0.1667, 0.8333, 0.4222], ["N", 0.0, 0.0, 0.4222], ["N", 0.1667, 0.3333, 0.4222], ["N", 0.3333, 0.6667, 0.4222], ["N", 0.3333, 0.1667, 0.4222], ["N", 0.5, 0.5, 0.4222], ["N", 0.6667, 0.8333, 0.4222], ["N", 0.5, 0.0, 0.4222], ["N", 0.6667, 0.3333, 0.4222], ["N", 0.8333, 0.6667, 0.4222], ["N", 0.8333, 0.1667, 0.4222], ["Ga", 0.0, 0.5, 0.3801], ["Ga", 0.1667, 0.8333, 0.3801], ["Ga", 0.0, 0.0, 0.3801], ["Ga", 0.1667, 0.3333, 0.3801], ["Ga", 0.3333, 0.6667, 0.3801], ["Ga", 0.3333, 0.1667, 0.3801], ["Ga", 0.5, 0.5, 0.3801], ["Ga", 0.6667, 0.8333, 0.3801], ["Ga", 0.5, 0.0, 0.3801], ["Ga", 0.6667, 0.3333, 0.3801], ["Ga", 0.8333, 0.6667, 0.3801], ["Ga", 0.8333, 0.1667, 0.3801], ["N", 0.1667, 0.6667, 0.3663], ["N", 0.3333, 1.0, 0.3663], ["N", 0.1667, 0.1667, 0.3663], ["N", 0.3333, 0.5, 0.3663], ["N", 0.5, 0.8333, 0.3663], ["N", 0.5, 0.3333, 0.3663], ["N", 0.6667, 0.6667, 0.3663], ["N", 0.8333, 1.0, 0.3663], ["N", 0.6667, 0.1667, 0.3663], ["N", 0.8333, 0.5, 0.3663], ["N", 0.0, 0.8333, 0.3663], ["N", 1.0, 0.3333, 0.3663], ["H", 0.3333, 1.0, 0.3444], ["H", 0.1667, 0.1667, 0.3444], ["H", 0.3333, 0.5, 0.3444], ["H", 0.5, 0.8333, 0.3444], ["H", 0.6667, 0.6667, 0.3444], ["H", 0.6667, 0.1667, 0.3444], ["H", 0.8333, 0.5, 0.3444], ["H", 0.0, 0.8333, 0.3444], ["H", 1.0, 0.3333, 0.3444], ["Ga", 0.9969, 0.4952, 0.9999], ["Ga", 0.1665, 0.8306, 0.9998], ["Ga", 0.9983, 0.9908, 0.9987], ["Ga", 0.1687, 0.329, 0.0023], ["Ga", 0.3294, 0.6543, 0.0003], ["Ga", 0.3278, 0.1594, 0.9992], ["Ga", 0.4999, 0.4998, 0.0006], ["Ga", 0.6648, 0.8405, 0.0016], ["Ga", 0.4892, 0.9901, 0.9998], ["Ga", 0.6589, 0.3247, 0.0019], ["Ga", 0.8313, 0.66, 0.9978], ["Ga", 0.8408, 0.1697, 0.003], ["N", 0.1643, 0.6619, 0.0127], ["N", 0.3299, 0.9965, 0.0147], ["N", 0.162, 0.1571, 0.0136], ["N", 0.3349, 0.4956, 0.016], ["N", 0.4927, 0.8271, 0.0137], ["N", 0.4945, 0.3288, 0.0134], ["N", 0.6682, 0.6705, 0.0124], ["N", 0.836, 0.9996, 0.015], ["N", 0.6632, 0.1576, 0.0127], ["N", 0.8288, 0.4927, 0.0143], ["N", 0.9973, 0.8256, 0.013], ["N", 0.0039, 0.336, 0.015], ["Ga", 0.1664, 0.6662, 0.0555], ["Ga", 0.3328, 0.9997, 0.0561], ["Ga", 0.166, 0.1647, 0.0557], ["Ga", 0.334, 0.4999, 0.0568], ["Ga", 0.4988, 0.8325, 0.056], ["Ga", 0.4986, 0.3326, 0.0559], ["Ga", 0.6675, 0.6672, 0.0553], ["Ga", 0.8345, 0.9997, 0.0565], ["Ga", 0.6658, 0.1651, 0.0559], ["Ga", 0.8334, 0.4999, 0.056], ["Ga", 0.9996, 0.8324, 0.0553], ["Ga", 0.0011, 0.3347, 0.0567], ["N", 0.0, 0.5, 0.0696], ["N", 0.1667, 0.8333, 0.0696], ["N", 0.0, 0.0, 0.0696], ["N", 0.1667, 0.3333, 0.0696], ["N", 0.3333, 0.6667, 0.0696], ["N", 0.3333, 0.1667, 0.0696], ["N", 0.5, 0.5, 0.0696], ["N", 0.6667, 0.8333, 0.0696], ["N", 0.5, 0.0, 0.0696], ["N", 0.6667, 0.3333, 0.0696], ["N", 0.8333, 0.6667, 0.0696], ["N", 0.8333, 0.1667, 0.0696], ["Ga", 0.0, 0.5, 0.1117], ["Ga", 0.1667, 0.8333, 0.1117], ["Ga", 0.0, 0.0, 0.1117], ["Ga", 0.1667, 0.3333, 0.1117], ["Ga", 0.3333, 0.6667, 0.1117], ["Ga", 0.3333, 0.1667, 0.1117], ["Ga", 0.5, 0.5, 0.1117], ["Ga", 0.6667, 0.8333, 0.1117], ["Ga", 0.5, 0.0, 0.1117], ["Ga", 0.6667, 0.3333, 0.1117], ["Ga", 0.8333, 0.6667, 0.1117], ["Ga", 0.8333, 0.1667, 0.1117], ["N", 0.1667, 0.6667, 0.1255], ["N", 0.3333, 1.0, 0.1255], ["N", 0.1667, 0.1667, 0.1255], ["N", 0.3333, 0.5, 0.1255], ["N", 0.5, 0.8333, 0.1255], ["N", 0.5, 0.3333, 0.1255], ["N", 0.6667, 0.6667, 0.1255], ["N", 0.8333, 1.0, 0.1255], ["N", 0.6667, 0.1667, 0.1255], ["N", 0.8333, 0.5, 0.1255], ["N", 0.0, 0.8333, 0.1255], ["N", 1.0, 0.3333, 0.1255], ["Ga", 0.1667, 0.6667, 0.1676], ["Ga", 0.3333, 1.0, 0.1676], ["Ga", 0.1667, 0.1667, 0.1676], ["Ga", 0.3333, 0.5, 0.1676], ["Ga", 0.5, 0.8333, 0.1676], ["Ga", 0.5, 0.3333, 0.1676], ["Ga", 0.6667, 0.6667, 0.1676], ["Ga", 0.8333, 1.0, 0.1676], ["Ga", 0.6667, 0.1667, 0.1676], ["Ga", 0.8333, 0.5, 0.1676], ["Ga", 0.0, 0.8333, 0.1676], ["Ga", 1.0, 0.3333, 0.1676], ["N", 0.0, 0.5, 0.1814], ["N", 0.1667, 0.8333, 0.1814], ["N", 0.0, 0.0, 0.1814], ["N", 0.1667, 0.3333, 0.1814], ["N", 0.3333, 0.6667, 0.1814], ["N", 0.3333, 0.1667, 0.1814], ["N", 0.5, 0.5, 0.1814], ["N", 0.6667, 0.8333, 0.1814], ["N", 0.5, 0.0, 0.1814], ["N", 0.6667, 0.3333, 0.1814], ["N", 0.8333, 0.6667, 0.1814], ["N", 0.8333, 0.1667, 0.1814], ["Ga", 0.0, 0.5, 0.2235], ["Ga", 0.1667, 0.8333, 0.2235], ["Ga", 0.0, 0.0, 0.2235], ["Ga", 0.1667, 0.3333, 0.2235], ["Ga", 0.3333, 0.6667, 0.2235], ["Ga", 0.3333, 0.1667, 0.2235], ["Ga", 0.5, 0.5, 0.2235], ["Ga", 0.6667, 0.8333, 0.2235], ["Ga", 0.5, 0.0, 0.2235], ["Ga", 0.6667, 0.3333, 0.2235], ["Ga", 0.8333, 0.6667, 0.2235], ["Ga", 0.8333, 0.1667, 0.2235], ["N", 0.1667, 0.6667, 0.2373], ["N", 0.3333, 1.0, 0.2373], ["N", 0.1667, 0.1667, 0.2373], ["N", 0.3333, 0.5, 0.2373], ["N", 0.5, 0.8333, 0.2373], ["N", 0.5, 0.3333, 0.2373], ["N", 0.6667, 0.6667, 0.2373], ["N", 0.8333, 1.0, 0.2373], ["N", 0.6667, 0.1667, 0.2373], ["N", 0.8333, 0.5, 0.2373], ["N", 0.0, 0.8333, 0.2373], ["N", 1.0, 0.3333, 0.2373], ["H", 0.3333, 1.0, 0.2592], ["H", 0.1667, 0.1667, 0.2592], ["H", 0.3333, 0.5, 0.2592], ["H", 0.5, 0.8333, 0.2592], ["H", 0.6667, 0.6667, 0.2592], ["H", 0.6667, 0.1667, 0.2592], ["H", 0.8333, 0.5, 0.2592], ["H", 0.0, 0.8333, 0.2592], ["H", 1.0, 0.3333, 0.2592], ["O", 0.1415, 0.7578, 0.7342], ["O", 0.8864, 0.7785, 0.9024], ["O", 0.3114, 0.9838, 0.9116], ["O", 0.458, 0.98, 0.9597], ["N", 0.4547, 0.1194, 0.8556], ["O", 0.1765, 0.7962, 0.6402], ["O", 0.5214, 0.406, 0.8785], ["Be", 0.1839, 0.3248, 0.6724], ["Be", 0.5367, 0.8018, 0.878], ["O", 0.3905, 0.9812, 0.7271], ["Be", 0.8469, 0.0171, 0.961], ["O", 0.3294, 0.1354, 0.9595], ["Be", 0.1047, 0.584, 0.8761], ["O", 0.7414, 0.928, 0.7451], ["O", 0.3581, 0.7194, 0.7323], ["O", 0.8367, 0.3459, 0.694], ["Be", 0.275, 0.0317, 0.7184], ["La", 0.038, 0.7776, 0.7756], ["La", 0.7482, 0.6003, 0.8654], ["La", 0.7251, 0.1583, 0.8635], ["Be", 0.8275, 0.3991, 0.7687], ["Be", 0.0448, 0.769, 0.8404], ["Be", 0.4507, 0.0542, 0.8886], ["Be", 0.5444, 0.0534, 0.7102], ["O", 0.0614, 0.9166, 0.8478], ["La", 0.8523, 0.9416, 0.6718], ["O", 0.8547, 0.212, 0.9039], ["La", 0.4482, 0.7323, 0.6829], ["O", 0.4405, 0.2597, 0.8053], ["O", 0.87, 0.8614, 0.7873], ["O", 0.6723, 0.1312, 0.735], ["La", 0.8707, 0.5711, 0.672], ["O", 0.3481, 0.1955, 0.725], ["O", 0.7928, 0.6811, 0.6416], ["Be", 0.3032, 0.8234, 0.7318], ["La", 0.1159, 0.1805, 0.7318], ["Be", 0.3189, 0.9929, 0.9482], ["La", 0.7026, 0.7304, 0.9359], ["Be", 0.0835, 0.486, 0.669], ["O", 0.2198, 0.3539, 0.6393], ["O", 0.5758, 0.216, 0.9027], ["O", 0.4919, 0.5049, 0.9605], ["La", 0.4747, 0.629, 0.7606], ["N", 0.5265, 0.9439, 0.8852], ["O", 0.3163, 0.6348, 0.6391], ["Be", 0.7896, 0.8311, 0.7578], ["Be", 0.8097, 0.4686, 0.9597], ["O", 0.5329, 0.4384, 0.7631], ["Be", 0.6327, 0.049, 0.6646], ["N", 0.5667, 0.1732, 0.6858], ["N", 0.8207, 0.6183, 0.9578], ["O", 0.504, 0.5312, 0.6415], ["O", 0.3357, 0.4753, 0.6838], ["Be", 0.0677, 0.8516, 0.7138], ["La", 0.9505, 0.4799, 0.8241], ["Be", 0.6676, 0.4996, 0.7414], ["O", 0.0465, 0.9982, 0.643], ["O", 0.6841, 0.9056, 0.9621], ["O", 0.1426, 0.1909, 0.8719], ["O", 0.1145, 0.2164, 0.7841], ["La", 0.1137, 0.0028, 0.8933], ["N", 0.5323, 0.6953, 0.9016], ["O", 0.4652, 0.7247, 0.8485], ["La", 0.4612, 0.3426, 0.6833], ["Be", 0.1831, 0.8088, 0.6731], ["O", 0.1175, 0.9701, 0.738], ["Be", 0.3448, 0.4984, 0.6486], ["O", 0.6968, 0.368, 0.6453], ["O", 0.7357, 0.3819, 0.8554], ["La", 0.674, 0.1357, 0.9374], ["Be", 0.5582, 0.2842, 0.8707], ["O", 0.7293, 0.6795, 0.7458], ["Be", 0.3366, 0.4807, 0.9514], ["O", 0.957, 0.4737, 0.9592], ["La", 0.3843, 0.7775, 0.9256], ["Be", 0.6477, 0.6732, 0.6521], ["Be", 0.4694, 0.1605, 0.823], ["O", 0.1904, 0.9404, 0.6882], ["O", 0.3617, 0.4572, 0.8002], ["O", 0.8869, 0.6713, 0.8204], ["O", 0.1552, 0.6, 0.9076], ["O", 0.4937, 0.9907, 0.6446], ["O", 0.0652, 0.3558, 0.684], ["Be", 0.1836, 0.0677, 0.6632], ["Be", 0.7203, 0.2792, 0.7177], ["O", 0.8883, 0.1211, 0.7069], ["La", 0.7106, 0.0478, 0.7856], ["O", 0.8268, 0.0799, 0.8295], ["O", 0.029, 0.5114, 0.6403], ["O", 0.9133, 0.7702, 0.7021], ["O", 0.2337, 0.4324, 0.7513], ["Be", 0.1825, 0.658, 0.6463], ["O", 0.9717, 0.5349, 0.7713], ["O", 0.6733, 0.5081, 0.7061], ["O", 0.6142, 0.964, 0.6946], ["O", 0.7941, 0.2937, 0.7927], ["O", 0.6478, 0.8147, 0.6417], ["O", 0.3056, 0.422, 0.9173], ["O", 0.6575, 0.7153, 0.6877], ["O", 0.1539, 0.767, 0.8167], ["O", 0.9499, 0.965, 0.9594], ["Be", 0.7367, 0.0324, 0.7211], ["O", 0.8772, 0.1696, 0.9633], ["O", 0.6686, 0.3283, 0.9611], ["O", 0.7257, 0.3834, 0.7442], ["O", 0.1794, 0.1856, 0.683], ["O", 0.1856, 0.8472, 0.96], ["O", 0.3285, 0.6181, 0.9615], ["O", 0.0208, 0.6587, 0.867], ["Be", 0.7193, 0.267, 0.6665], ["La", 0.4636, 0.3231, 0.9296], ["Be", 0.9005, 0.2394, 0.6836], ["Be", 0.5598, 0.7374, 0.8233], ["Be", 0.802, 0.7433, 0.8102], ["La", 0.1116, 0.5296, 0.7288], ["O", 0.1209, 0.4856, 0.8552], ["N", 0.7946, 0.1586, 0.6526], ["Be", 0.2286, 0.3692, 0.7815], ["La", 0.0612, 0.3578, 0.9284], ["La", 0.382, 0.8773, 0.8347], ["La", 0.4976, 0.1958, 0.761], ["La", 0.0198, 0.6976, 0.9285], ["La", 0.3497, 0.482, 0.8705], ["O", 0.346, 0.1383, 0.6465], ["O", 0.5021, 0.0588, 0.8018], ["O", 0.5361, 0.8035, 0.7962], ["Be", 0.4538, 0.3917, 0.793], ["Be", 0.7425, 0.6779, 0.7104], ["N", 0.1595, 0.6498, 0.6828], ["Be", 0.4551, 0.0951, 0.6592], ["O", 0.6663, 0.6889, 0.8266], ["O", 0.1984, 0.3433, 0.9641], ["La", 0.0432, 0.1033, 0.8271]]}, "structure_after_r2scan": {"lattice_angstrom": [[9.567, 5.524, 0.0], [-9.567, 5.524, 0.0], [0.0, 0.0, 46.484]], "sites_fractional": [["Ga", 0.0027, 0.4995, 0.6012], ["Ga", 0.1679, 0.8344, 0.6014], ["Ga", 0.0097, 0.0039, 0.6042], ["Ga", 0.1705, 0.3354, 0.6019], ["Ga", 0.3368, 0.6674, 0.5994], ["Ga", 0.3365, 0.167, 0.6048], ["Ga", 0.5037, 0.5069, 0.6017], ["Ga", 0.6673, 0.8377, 0.6022], ["Ga", 0.5, 0.9997, 0.604], ["Ga", 0.6734, 0.3419, 0.6056], ["Ga", 0.8305, 0.6742, 0.6025], ["Ga", 0.8292, 0.1708, 0.6114], ["N", 0.1686, 0.6676, 0.5878], ["N", 0.3355, 0.0022, 0.5897], ["N", 0.1735, 0.1692, 0.5896], ["N", 0.3364, 0.5013, 0.5873], ["N", 0.5018, 0.838, 0.5887], ["N", 0.5032, 0.3363, 0.5914], ["N", 0.6668, 0.6717, 0.5876], ["N", 0.8397, 0.0079, 0.5925], ["N", 0.6678, 0.1709, 0.5918], ["N", 0.837, 0.507, 0.5901], ["N", 0.0016, 0.8351, 0.5893], ["N", 0.9972, 0.3283, 0.591], ["Ga", 0.1666, 0.6667, 0.5467], ["Ga", 0.3343, 0.0008, 0.5478], ["Ga", 0.1679, 0.1667, 0.5479], ["Ga", 0.3337, 0.4997, 0.5465], ["Ga", 0.5007, 0.8347, 0.5471], ["Ga", 0.5005, 0.3332, 0.5485], ["Ga", 0.6666, 0.6674, 0.5467], ["Ga", 0.8352, 0.0029, 0.5494], ["Ga", 0.668, 0.1676, 0.5493], ["Ga", 0.8333, 0.5009, 0.548], ["Ga", 0.9998, 0.8336, 0.5476], ["Ga", 0.9983, 0.3308, 0.5486], ["N", 0.0, 0.5, 0.534], ["N", 0.1667, 0.8333, 0.534], ["N", 0.0, 0.0, 0.534], ["N", 0.1667, 0.3333, 0.534], ["N", 0.3333, 0.6667, 0.534], ["N", 0.3333, 0.1667, 0.534], ["N", 0.5, 0.5, 0.534], ["N", 0.6667, 0.8333, 0.534], ["N", 0.5, 0.0, 0.534], ["N", 0.6667, 0.3333, 0.534], ["N", 0.8333, 0.6667, 0.534], ["N", 0.8333, 0.1667, 0.534], ["Ga", 0.0, 0.5, 0.4919], ["Ga", 0.1667, 0.8333, 0.4919], ["Ga", 0.0, 0.0, 0.4919], ["Ga", 0.1667, 0.3333, 0.4919], ["Ga", 0.3333, 0.6667, 0.4919], ["Ga", 0.3333, 0.1667, 0.4919], ["Ga", 0.5, 0.5, 0.4919], ["Ga", 0.6667, 0.8333, 0.4919], ["Ga", 0.5, 0.0, 0.4919], ["Ga", 0.6667, 0.3333, 0.4919], ["Ga", 0.8333, 0.6667, 0.4919], ["Ga", 0.8333, 0.1667, 0.4919], ["N", 0.1667, 0.6667, 0.4781], ["N", 0.3333, 1.0, 0.4781], ["N", 0.1667, 0.1667, 0.4781], ["N", 0.3333, 0.5, 0.4781], ["N", 0.5, 0.8333, 0.4781], ["N", 0.5, 0.3333, 0.4781], ["N", 0.6667, 0.6667, 0.4781], ["N", 0.8333, 1.0, 0.4781], ["N", 0.6667, 0.1667, 0.4781], ["N", 0.8333, 0.5, 0.4781], ["N", 0.0, 0.8333, 0.4781], ["N", 1.0, 0.3333, 0.4781], ["Ga", 0.1667, 0.6667, 0.436], ["Ga", 0.3333, 1.0, 0.436], ["Ga", 0.1667, 0.1667, 0.436], ["Ga", 0.3333, 0.5, 0.436], ["Ga", 0.5, 0.8333, 0.436], ["Ga", 0.5, 0.3333, 0.436], ["Ga", 0.6667, 0.6667, 0.436], ["Ga", 0.8333, 1.0, 0.436], ["Ga", 0.6667, 0.1667, 0.436], ["Ga", 0.8333, 0.5, 0.436], ["Ga", 0.0, 0.8333, 0.436], ["Ga", 1.0, 0.3333, 0.436], ["N", 0.0, 0.5, 0.4222], ["N", 0.1667, 0.8333, 0.4222], ["N", 0.0, 0.0, 0.4222], ["N", 0.1667, 0.3333, 0.4222], ["N", 0.3333, 0.6667, 0.4222], ["N", 0.3333, 0.1667, 0.4222], ["N", 0.5, 0.5, 0.4222], ["N", 0.6667, 0.8333, 0.4222], ["N", 0.5, 0.0, 0.4222], ["N", 0.6667, 0.3333, 0.4222], ["N", 0.8333, 0.6667, 0.4222], ["N", 0.8333, 0.1667, 0.4222], ["Ga", 0.0, 0.5, 0.3801], ["Ga", 0.1667, 0.8333, 0.3801], ["Ga", 0.0, 0.0, 0.3801], ["Ga", 0.1667, 0.3333, 0.3801], ["Ga", 0.3333, 0.6667, 0.3801], ["Ga", 0.3333, 0.1667, 0.3801], ["Ga", 0.5, 0.5, 0.3801], ["Ga", 0.6667, 0.8333, 0.3801], ["Ga", 0.5, 0.0, 0.3801], ["Ga", 0.6667, 0.3333, 0.3801], ["Ga", 0.8333, 0.6667, 0.3801], ["Ga", 0.8333, 0.1667, 0.3801], ["N", 0.1667, 0.6667, 0.3663], ["N", 0.3333, 1.0, 0.3663], ["N", 0.1667, 0.1667, 0.3663], ["N", 0.3333, 0.5, 0.3663], ["N", 0.5, 0.8333, 0.3663], ["N", 0.5, 0.3333, 0.3663], ["N", 0.6667, 0.6667, 0.3663], ["N", 0.8333, 1.0, 0.3663], ["N", 0.6667, 0.1667, 0.3663], ["N", 0.8333, 0.5, 0.3663], ["N", 0.0, 0.8333, 0.3663], ["N", 1.0, 0.3333, 0.3663], ["H", 0.3333, 1.0, 0.3444], ["H", 0.1667, 0.1667, 0.3444], ["H", 0.3333, 0.5, 0.3444], ["H", 0.5, 0.8333, 0.3444], ["H", 0.6667, 0.6667, 0.3444], ["H", 0.6667, 0.1667, 0.3444], ["H", 0.8333, 0.5, 0.3444], ["H", 0.0, 0.8333, 0.3444], ["H", 1.0, 0.3333, 0.3444], ["Ga", 0.9961, 0.4962, 0.9996], ["Ga", 0.1665, 0.832, 0.9995], ["Ga", 0.9983, 0.9926, 0.9986], ["Ga", 0.1675, 0.33, 0.0021], ["Ga", 0.3295, 0.6557, 0.0002], ["Ga", 0.3273, 0.161, 0.9999], ["Ga", 0.4986, 0.4999, 0.0004], ["Ga", 0.6642, 0.8417, 0.0014], ["Ga", 0.4887, 0.992, 0.9999], ["Ga", 0.6585, 0.3257, 0.0018], ["Ga", 0.8298, 0.6608, 0.9975], ["Ga", 0.8399, 0.1705, 0.0026], ["N", 0.1641, 0.663, 0.0125], ["N", 0.3292, 0.9973, 0.0149], ["N", 0.1614, 0.1589, 0.0138], ["N", 0.3342, 0.4964, 0.0159], ["N", 0.4925, 0.8287, 0.0138], ["N", 0.4947, 0.3301, 0.0137], ["N", 0.6667, 0.6711, 0.0123], ["N", 0.8355, 0.0007, 0.015], ["N", 0.6628, 0.1588, 0.013], ["N", 0.8286, 0.494, 0.0143], ["N", 0.9971, 0.8268, 0.0128], ["N", 0.0029, 0.3368, 0.0149], ["Ga", 0.1662, 0.6663, 0.0552], ["Ga", 0.3326, 0.9996, 0.0561], ["Ga", 0.1657, 0.1649, 0.0557], ["Ga", 0.3338, 0.4999, 0.0567], ["Ga", 0.4987, 0.8327, 0.0558], ["Ga", 0.4986, 0.3329, 0.0558], ["Ga", 0.6673, 0.6674, 0.0551], ["Ga", 0.8344, 1.0, 0.0564], ["Ga", 0.6658, 0.1652, 0.0557], ["Ga", 0.8333, 0.5, 0.0558], ["Ga", 0.9995, 0.8325, 0.055], ["Ga", 0.001, 0.3348, 0.0564], ["N", 0.0, 0.5, 0.0696], ["N", 0.1667, 0.8333, 0.0696], ["N", 0.0, 0.0, 0.0696], ["N", 0.1667, 0.3333, 0.0696], ["N", 0.3333, 0.6667, 0.0696], ["N", 0.3333, 0.1667, 0.0696], ["N", 0.5, 0.5, 0.0696], ["N", 0.6667, 0.8333, 0.0696], ["N", 0.5, 0.0, 0.0696], ["N", 0.6667, 0.3333, 0.0696], ["N", 0.8333, 0.6667, 0.0696], ["N", 0.8333, 0.1667, 0.0696], ["Ga", 0.0, 0.5, 0.1117], ["Ga", 0.1667, 0.8333, 0.1117], ["Ga", 0.0, 0.0, 0.1117], ["Ga", 0.1667, 0.3333, 0.1117], ["Ga", 0.3333, 0.6667, 0.1117], ["Ga", 0.3333, 0.1667, 0.1117], ["Ga", 0.5, 0.5, 0.1117], ["Ga", 0.6667, 0.8333, 0.1117], ["Ga", 0.5, 0.0, 0.1117], ["Ga", 0.6667, 0.3333, 0.1117], ["Ga", 0.8333, 0.6667, 0.1117], ["Ga", 0.8333, 0.1667, 0.1117], ["N", 0.1667, 0.6667, 0.1255], ["N", 0.3333, 1.0, 0.1255], ["N", 0.1667, 0.1667, 0.1255], ["N", 0.3333, 0.5, 0.1255], ["N", 0.5, 0.8333, 0.1255], ["N", 0.5, 0.3333, 0.1255], ["N", 0.6667, 0.6667, 0.1255], ["N", 0.8333, 1.0, 0.1255], ["N", 0.6667, 0.1667, 0.1255], ["N", 0.8333, 0.5, 0.1255], ["N", 0.0, 0.8333, 0.1255], ["N", 1.0, 0.3333, 0.1255], ["Ga", 0.1667, 0.6667, 0.1676], ["Ga", 0.3333, 1.0, 0.1676], ["Ga", 0.1667, 0.1667, 0.1676], ["Ga", 0.3333, 0.5, 0.1676], ["Ga", 0.5, 0.8333, 0.1676], ["Ga", 0.5, 0.3333, 0.1676], ["Ga", 0.6667, 0.6667, 0.1676], ["Ga", 0.8333, 1.0, 0.1676], ["Ga", 0.6667, 0.1667, 0.1676], ["Ga", 0.8333, 0.5, 0.1676], ["Ga", 0.0, 0.8333, 0.1676], ["Ga", 1.0, 0.3333, 0.1676], ["N", 0.0, 0.5, 0.1814], ["N", 0.1667, 0.8333, 0.1814], ["N", 0.0, 0.0, 0.1814], ["N", 0.1667, 0.3333, 0.1814], ["N", 0.3333, 0.6667, 0.1814], ["N", 0.3333, 0.1667, 0.1814], ["N", 0.5, 0.5, 0.1814], ["N", 0.6667, 0.8333, 0.1814], ["N", 0.5, 0.0, 0.1814], ["N", 0.6667, 0.3333, 0.1814], ["N", 0.8333, 0.6667, 0.1814], ["N", 0.8333, 0.1667, 0.1814], ["Ga", 0.0, 0.5, 0.2235], ["Ga", 0.1667, 0.8333, 0.2235], ["Ga", 0.0, 0.0, 0.2235], ["Ga", 0.1667, 0.3333, 0.2235], ["Ga", 0.3333, 0.6667, 0.2235], ["Ga", 0.3333, 0.1667, 0.2235], ["Ga", 0.5, 0.5, 0.2235], ["Ga", 0.6667, 0.8333, 0.2235], ["Ga", 0.5, 0.0, 0.2235], ["Ga", 0.6667, 0.3333, 0.2235], ["Ga", 0.8333, 0.6667, 0.2235], ["Ga", 0.8333, 0.1667, 0.2235], ["N", 0.1667, 0.6667, 0.2373], ["N", 0.3333, 1.0, 0.2373], ["N", 0.1667, 0.1667, 0.2373], ["N", 0.3333, 0.5, 0.2373], ["N", 0.5, 0.8333, 0.2373], ["N", 0.5, 0.3333, 0.2373], ["N", 0.6667, 0.6667, 0.2373], ["N", 0.8333, 1.0, 0.2373], ["N", 0.6667, 0.1667, 0.2373], ["N", 0.8333, 0.5, 0.2373], ["N", 0.0, 0.8333, 0.2373], ["N", 1.0, 0.3333, 0.2373], ["H", 0.3333, 1.0, 0.2592], ["H", 0.1667, 0.1667, 0.2592], ["H", 0.3333, 0.5, 0.2592], ["H", 0.5, 0.8333, 0.2592], ["H", 0.6667, 0.6667, 0.2592], ["H", 0.6667, 0.1667, 0.2592], ["H", 0.8333, 0.5, 0.2592], ["H", 0.0, 0.8333, 0.2592], ["H", 1.0, 0.3333, 0.2592], ["O", 0.1463, 0.7742, 0.7335], ["O", 0.8757, 0.7771, 0.9021], ["O", 0.3145, 0.0012, 0.9123], ["O", 0.456, 0.9844, 0.9601], ["N", 0.4564, 0.1312, 0.8558], ["O", 0.1743, 0.8027, 0.64], ["O", 0.526, 0.4185, 0.8794], ["Be", 0.1882, 0.3357, 0.6725], ["Be", 0.5336, 0.8146, 0.8789], ["O", 0.397, 0.9975, 0.7273], ["Be", 0.8456, 0.0177, 0.9607], ["O", 0.3259, 0.1384, 0.9606], ["Be", 0.1031, 0.5935, 0.8758], ["O", 0.7398, 0.9397, 0.7454], ["O", 0.3637, 0.7359, 0.7321], ["O", 0.8397, 0.3571, 0.6936], ["Be", 0.2833, 0.0483, 0.7184], ["La", 0.0403, 0.7926, 0.7751], ["La", 0.7484, 0.6106, 0.8643], ["La", 0.7248, 0.1682, 0.8629], ["Be", 0.8335, 0.4157, 0.7685], ["Be", 0.0437, 0.779, 0.8394], ["Be", 0.4536, 0.0663, 0.8889], ["Be", 0.5487, 0.0676, 0.7101], ["O", 0.0607, 0.9259, 0.8472], ["La", 0.8551, 0.9578, 0.6717], ["O", 0.8535, 0.2157, 0.9035], ["La", 0.4532, 0.7461, 0.6821], ["O", 0.4548, 0.2826, 0.8059], ["O", 0.8721, 0.8753, 0.7871], ["O", 0.6788, 0.1491, 0.7345], ["La", 0.8757, 0.5843, 0.6719], ["O", 0.3586, 0.2128, 0.7239], ["O", 0.7959, 0.6909, 0.6412], ["Be", 0.3086, 0.8398, 0.7317], ["La", 0.1281, 0.2003, 0.7317], ["Be", 0.317, 0.999, 0.9484], ["La", 0.69, 0.7265, 0.9351], ["Be", 0.0872, 0.4963, 0.6693], ["O", 0.2243, 0.3636, 0.6393], ["O", 0.5804, 0.2277, 0.9025], ["O", 0.4871, 0.5012, 0.9605], ["La", 0.4825, 0.6485, 0.7608], ["N", 0.5269, 0.9564, 0.887], ["O", 0.317, 0.6425, 0.6391], ["Be", 0.7936, 0.8463, 0.7575], ["Be", 0.8076, 0.4693, 0.9596], ["O", 0.5413, 0.4566, 0.763], ["Be", 0.6315, 0.0627, 0.6654], ["N", 0.5678, 0.1772, 0.6837], ["N", 0.8149, 0.6177, 0.9577], ["O", 0.5077, 0.5433, 0.6413], ["O", 0.3407, 0.4864, 0.6836], ["Be", 0.0754, 0.8664, 0.7137], ["La", 0.953, 0.4928, 0.8237], ["Be", 0.6731, 0.5166, 0.7408], ["O", 0.0475, 0.0057, 0.6429], ["O", 0.6833, 0.905, 0.9621], ["O", 0.1416, 0.1979, 0.8712], ["O", 0.1311, 0.2326, 0.7843], ["La", 0.1141, 0.0126, 0.8923], ["N", 0.5222, 0.7013, 0.9019], ["O", 0.4669, 0.7401, 0.8491], ["La", 0.4684, 0.3523, 0.6814], ["Be", 0.1861, 0.8199, 0.6728], ["O", 0.1263, 0.9882, 0.7375], ["Be", 0.3483, 0.5089, 0.6488], ["O", 0.6996, 0.3787, 0.645], ["O", 0.7349, 0.391, 0.8555], ["La", 0.6717, 0.1358, 0.9365], ["Be", 0.5638, 0.2976, 0.8708], ["O", 0.7363, 0.6955, 0.7451], ["Be", 0.3342, 0.4821, 0.951], ["O", 0.9554, 0.4762, 0.9592], ["La", 0.3761, 0.7836, 0.926], ["Be", 0.6527, 0.6862, 0.652], ["Be", 0.4727, 0.1755, 0.8231], ["O", 0.1978, 0.9528, 0.6878], ["O", 0.3729, 0.4783, 0.8004], ["O", 0.888, 0.684, 0.8198], ["O", 0.1486, 0.6058, 0.9075], ["O", 0.492, 0.9914, 0.6445], ["O", 0.0699, 0.3667, 0.6845], ["Be", 0.1855, 0.0765, 0.6628], ["Be", 0.7345, 0.2978, 0.7189], ["O", 0.8922, 0.1339, 0.7073], ["La", 0.7082, 0.0589, 0.7855], ["O", 0.8277, 0.0937, 0.8284], ["O", 0.0311, 0.5192, 0.6405], ["O", 0.9202, 0.7835, 0.702], ["O", 0.2397, 0.4508, 0.752], ["Be", 0.1831, 0.6662, 0.6463], ["O", 0.9782, 0.5492, 0.7713], ["O", 0.677, 0.5222, 0.7055], ["O", 0.6183, 0.9758, 0.6952], ["O", 0.7945, 0.3067, 0.7918], ["O", 0.6512, 0.8257, 0.6413], ["O", 0.3028, 0.4251, 0.9172], ["O", 0.6638, 0.7308, 0.6873], ["O", 0.1551, 0.7802, 0.816], ["O", 0.9512, 0.9691, 0.9596], ["Be", 0.74, 0.046, 0.7213], ["O", 0.8743, 0.1697, 0.963], ["O", 0.6677, 0.3286, 0.9613], ["O", 0.7347, 0.4026, 0.7436], ["O", 0.181, 0.1942, 0.6824], ["O", 0.1853, 0.849, 0.9595], ["O", 0.3327, 0.6232, 0.9614], ["O", 0.0221, 0.6701, 0.8662], ["Be", 0.7225, 0.2778, 0.666], ["La", 0.457, 0.3201, 0.9289], ["Be", 0.9051, 0.2517, 0.6838], ["Be", 0.5583, 0.7499, 0.8235], ["Be", 0.8031, 0.7565, 0.8098], ["La", 0.1188, 0.5466, 0.7293], ["O", 0.1203, 0.4959, 0.8549], ["N", 0.7965, 0.1679, 0.6527], ["Be", 0.2397, 0.3876, 0.7819], ["La", 0.0591, 0.3625, 0.9276], ["La", 0.3817, 0.8908, 0.8345], ["La", 0.5068, 0.2163, 0.7613], ["La", 0.0119, 0.7037, 0.9284], ["La", 0.3539, 0.4957, 0.8707], ["O", 0.3464, 0.1429, 0.6456], ["O", 0.5011, 0.0728, 0.8016], ["O", 0.5342, 0.8179, 0.7967], ["Be", 0.4652, 0.413, 0.7932], ["Be", 0.749, 0.693, 0.7098], ["N", 0.1615, 0.6605, 0.6825], ["Be", 0.4516, 0.0962, 0.6583], ["O", 0.6664, 0.7022, 0.8259], ["O", 0.1944, 0.3478, 0.9639], ["La", 0.0431, 0.1122, 0.8261]]}, "definitions": "The barrier for holes is the channel's valence edge less the insulator's, and that for electrons is the insulator's conduction edge less the channel's. By our own rule, the glass's valence edge passes over one filled level for every 20 anions, which in oxides usually puts it 0.2 to 0.7 eV under the highest, and with nitrogen can put it further. Its conduction edge passes over up to as many empty levels that are spread over fewer than ten atoms.", "run_times": ["r²SCAN and HSE06 on the channel's crystal (4 atoms): 11 s on 16 vCPUs (Intel Xeon).", "melt, quench and vibrations of the glass with PET-MAD, 6 runs (118 atoms): 1,017 to 1,913 s each on 4 vCPUs (AMD EPYC, Intel Xeon).", "r²SCAN relaxation of the glass in the DFT code, 6 runs (118 atoms): 192 to 790 s each on 16 vCPUs (AMD EPYC, Intel Xeon).", "levels of the glass in the DFT code, once with HSE06 and twice with dielectric-dependent PBE0, 6 runs (118 atoms): 216 to 395 s each on 16 vCPUs (AMD EPYC, Intel Xeon).", "melt and quench of the insulator on the channel with PET-MAD, 10 runs (301 atoms): 750 to 2,170 s each on 16 vCPUs (AMD EPYC, Intel Xeon).", "r²SCAN relaxation of the stack in the DFT code, 10 runs (391 atoms): 477 to 1,384 s each on 16 vCPUs (AMD EPYC, Intel Xeon)."]}